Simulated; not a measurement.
{"formula": "Ga2AlTe3", "space_group": "C2/m", "property": "refractive index and optical absorption", "method": {"name": "r²SCAN+rVV10 by independent particles, moved to HSE06's gap, without excitons, local fields, phonons or spin–orbit coupling", "program": "dft", "known_error": "In our tests on 54 crystals with direct gaps over 1.2 eV, it missed the refractive index measured below the gap by 3% on average, while Abbe numbers were about a quarter too high, and absorption near the edge was often only half the measured."}, "notes": ["Local fields would lower the index and the absorption most for light polarised perpendicular to its layers. In our tests on four layered semiconductors, that index less the one within the layers was 0.2 to 0.6 too high, so a large birefringence may be half the real one, and a small one many times too small or of the wrong sign. If p, d or f levels of Te form a band edge, spin–orbit coupling mixes them, which can shrink the spread between polarisations.", "The onsets share the error of HSE06's gap. In our tests on 150 semiconductors to which it gave 1 to 4 eV, HSE06 missed the measured gap by 0.3 eV on average, and was up to about 1 eV too narrow in ionic ones.", "Coordinates of k are in the reciprocal axes of the conventional cell.", "The remaining notes are on the crystal's structure and ground state.", "The gap in r²SCAN+rVV10 is typically 20 to 30% too narrow, by our tests."], "caution": "Some of these results are doubtful; see the notes after them.", "values": {"refractive_index_at_long_wavelengths": 2.88, "electronic_permittivity": 8.3, "refractive_index_at_589_nm": 3.3, "refractive_index_at_589_nm_by_polarisation": {"at 22° from c": 3.2, "along b": 3.28, "at 39° from a": 3.41}, "birefringence_at_long_wavelengths": 0.119, "birefringence_at_589_nm": 0.204, "abbe_number": null, "onset_of_direct_absorption_at_1_per_μm_eV": 2.12, "onset_above_band_gap_eV": 0.19, "onset_of_direct_absorption_at_10_per_μm_eV": 2.86, "direct_absorption_at_589_nm_per_μm": 0.87, "efficiency_of_an_ideal_solar_cell_0.5_μm_thick_by_direct_absorption_percent": 18.0}, "structure": {"cell": {"a": 17.788, "b": 4.083, "c": 10.621, "beta": 106.38}, "sites": [["Ga", "4i", 0.0637, 0, 0.081], ["Ga", "4i", 0.2614, 0, 0.6909], ["Al", "4i", 0.3658, 0, 0.5793], ["Te", "4i", 0.0401, 0, 0.3223], ["Te", "4i", 0.3384, 0, 0.3226], ["Te", "4i", 0.345, 0, 0.9446]], "relaxed_in": "r²SCAN+rVV10", "starting_structure": "a calculated one from the Open Quantum Materials Database"}, "ground_state": {"method": "r²SCAN+rVV10", "program": "dft", "energy_above_hull_meV_per_atom": 0, "magnetic_order": "none"}, "notes_on_the_results": {"notes": ["Every transition is moved up by 0.37 eV, which makes the least direct gap 2.01 eV, as in HSE06. The band gap in HSE06 is 1.93 eV, and without phonons nothing is absorbed between the two.", "The transition across r²SCAN+rVV10's least direct gap, at a point near k = (0.69, 0, 0.18), is allowed: its Kane energy 2|p|²/m is 1.16 eV, as a mean over polarisations.", "Some polarisation reaches 1 per μm at 2.03 eV, and at 2.56 eV all of them do, a spread of 0.53 eV. The first polarisation lies nearly perpendicular to the bc plane and the last along b, 90° apart.", "Up to 9 eV, the mean ε₂, smoothed, has a peak of 17 at 5.0 eV.", "Light of 589 nm lies above the direct gap, so the index there is the real part of a complex one, which we haven't tested and which can change fast with the wavelength. The mean index rises by 0.3627 from 656 to 486 nm, for an Abbe number of 6.3, which doesn't count, since the crystal absorbs at or near those wavelengths.", "Sunlight (AM1.5G) offers 16.3 mA/cm² above the band gap of 1.93 eV, of which a film 500 nm thick on a mirror, with no reflection at its front, absorbs 12.1 by direct transitions. With only the radiative loss of a perfect absorber with that gap, a film's efficiency would be 18.0%.", "Spin–orbit coupling, which is left out, narrows the least direct gap by 0.07 eV, and may move the onsets by as much."]}, "run_times": {"this_property": ["HSE06 single point with band energies (12 atoms, 36 k-points, bands at 7 k-points): 44 s on 16 vCPUs (AMD EPYC).", "r²SCAN+rVV10 single point with independent-particle optics, 2 runs (12 atoms, 60 k-points): 54 s (1 k-point for the optics, 24 empty bands) and 14 min (65 empty bands) on 4 vCPUs (AMD EPYC).", "Together these used 70 vCPU-minutes."]}}